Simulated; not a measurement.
{"formula": "HfZr3Si4", "space_group": "Pm", "property": "plasma frequency and Fermi velocity", "method": {"name": "r²SCAN", "program": "The DFT code and BoltzTraP2 26.3.1", "known_error": "In our tests on 28 metals, its plasma frequencies missed the measured ones by 13% in the median and were mostly too high, most of all in the magnets Fe and FeSn, at 1.7 and 2.6 times the measured."}, "notes": ["BoltzTraP2 interpolated the bands from 2938 irreducible k-points. The sums over the Fermi surface are at 300 K, without spin–orbit coupling. The plasma frequency is Drude's, unscreened. All electrons are taken to have one mean free path λ, which isn't calculated. Correlations that make electrons heavier are left out."], "values": {"plasma_frequency_eV": 2.81, "rms_fermi_velocity_1e5_m_per_s": 4.98, "resistivity_times_mean_free_path_1e-16_ohm_m2": 32.2, "lowest_plasma_frequency_eV": 2.79, "highest_plasma_frequency_eV": 2.82, "resistivity_times_mean_free_path_along_best_axis_1e-16_ohm_m2": 30.8, "resistivity_times_mean_free_path_along_worst_axis_1e-16_ohm_m2": 34.5}, "structure": {"cell": {"a": 5.295, "b": 3.787, "c": 6.972, "beta": 90.11}, "sites": [["Hf", "1a", 0, 0, 0], ["Zr", "1a", 0.2498, 0, 0.4996], ["Zr", "1b", 0.5007, 0.5, 0.8513], ["Zr", "1b", 0.7505, 0.5, 0.3501], ["Si", "1a", 0.5129, 0, 0.1317], ["Si", "1a", 0.7386, 0, 0.6333], ["Si", "1b", 0.0128, 0.5, 0.7199], ["Si", "1b", 0.2368, 0.5, 0.2164]], "relaxed_in": "r²SCAN", "starting_structure": "a calculated one from the Open Quantum Materials Database"}, "ground_state": {"method": "r²SCAN", "program": "dft", "energy_above_hull_meV_per_atom": 1, "magnetic_order": "none"}, "notes_on_the_results": {"notes": ["The plasma frequency is 2.82 eV at 9° from c, 2.81 along b and 2.79 at 9° from the normal to the bc plane, with a root mean square of 2.81. On their own k-mesh, these sums have 0.21 states per eV and atom at the Fermi level.", "The resistivity times λ is 30.8 × 10⁻¹⁶ Ω m² along b, 31.6 along c and 34.5 along a, with a harmonic mean of 32.2."]}, "run_times": {"this_property": ["r²SCAN single point with band energies, 8 runs (8 atoms, 320 k-points): from 13 s (bands at 155 k-points) to 28 s (bands at 1,469 k-points) on 16 vCPUs (AMD EPYC), summing to 2.6 min.", "BoltzTraP2, band interpolation and Boltzmann transport, 4 runs (8 atoms, 5 bands): from 4 s (155 irreducible k-points) to 45 s (2,938 irreducible k-points) on 4 vCPUs (Intel Xeon), summing to 60 s.", "Together these used 46 vCPU-minutes."]}}